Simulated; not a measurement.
{"formula": "BaCr2O4", "space_group": "Pmmn", "property": "magnetic ordering temperature, exchange couplings and magnons", "method": {"name": "r²SCAN+U (U = 1 eV on Cr) fit to collinear orders' energies, with a classical Monte Carlo", "program": "The DFT code and UppASD 6.0.2", "known_error": "On oxides and fluorides with a U it was mostly too low, and came within a quarter of the measured ordering temperature for 7 of 9 in our first test but only 1 of 11 in a second, where it gave 0.1 to 2 times the measured one, and it was far too high for a ferromagnetic iodide."}, "notes": ["These values belong to the calculated collinear order, which may well not be the real one, and another order would have others.", "The couplings are from the energies of collinear orders, with the relaxed crystal held. 25 runs were made, in cells of up to 56 atoms. The k-meshes have 12 to 24 points. The order's distortion, which is averaged out of the structure, is left out of these runs too. It lowers the calculated order, so the model can understate that order's stability and its ordering temperature.", "The model leaves out anisotropy, which can hold a collinear order against a small gain.", "The Curie–Weiss temperature is much rougher than an ordering temperature, and can have the wrong sign where couplings compete.", "A coupling's neighbours are the number of such pairs that an atom of its first site has, on average.", "With the same couplings, quantum spins S would have mean-field and Curie–Weiss temperatures (S + 1)/S times as large as these classical ones.", "With a U the couplings and magnons may still be too strong. Classical spins order too low, which can hide that in the temperature.", "An element's sites are numbered as they come in the structure.", "The remaining notes are on the crystal's structure and ground state.", "In our tests on oxides, the gap in r²SCAN with a U missed measured ones by 0.5 eV on average, and was about as often too wide as too narrow.", "r²SCAN+U can choose the wrong magnetic order, or give one to a crystal that really has none."], "caution": "Some of these results are doubtful; see the notes after them.", "structure": {"origin_choice": 2, "cell": {"a": 5.926, "b": 12.321, "c": 5.171}, "sites": [["Ba", "2a", 0.25, 0.25, 0.1323], ["Ba", "2b", 0.25, 0.75, 0.4437], ["Cr", "4c", 0, 0, 0], ["Cr", "4e", 0.25, 0.0052, 0.5022], ["O", "4e", 0.25, 0.086, 0.8311], ["O", "4e", 0.25, 0.5803, 0.1685], ["O", "8g", -0.0029, 0.0871, 0.3335]], "relaxed_in": "r²SCAN+U (U = 1 eV on Cr)", "starting_structure": "a measured one from the Crystallography Open Database"}, "values": {"neel_temperature_K": null, "mean_field_temperature_K": null, "curie_weiss_temperature_K": -126, "model_keeps_the_order": false, "magnon_bandwidth_meV": null, "mean_spins_with_what_they_induce_μB": {"Cr1": 3.0, "Cr2": 3.0}, "chief_couplings": [{"pair": "Cr1–Cr1", "distance_Å": 2.96, "neighbours": 2, "spins": "opposed", "J_meV": -4.0}, {"pair": "Cr1–Cr1", "distance_Å": 5.93, "neighbours": 2, "spins": "parallel", "J_meV": -0.37}, {"pair": "Cr1–Cr1", "distance_Å": 5.96, "neighbours": 4, "spins": "opposed", "J_meV": -0.33}, {"pair": "Cr1–Cr1", "distance_Å": 6.16, "neighbours": 2, "spins": "opposed", "J_meV": -0.08}, {"pair": "Cr2–Cr2", "distance_Å": 2.97, "neighbours": 2, "spins": "opposed", "J_meV": -8.3}, {"pair": "Cr2–Cr2", "distance_Å": 5.17, "neighbours": 2, "spins": "parallel", "J_meV": 0.11}, {"pair": "Cr2–Cr2", "distance_Å": 5.93, "neighbours": 2, "spins": "parallel", "J_meV": -0.36}, {"pair": "Cr2–Cr2", "distance_Å": 5.94, "neighbours": 2, "spins": "opposed", "J_meV": -0.7}, {"pair": "Cr2–Cr2", "distance_Å": 6.03, "neighbours": 1, "spins": "parallel", "J_meV": -0.11}, {"pair": "Cr1–Cr2", "distance_Å": 2.97, "neighbours": 2, "spins": "half opposed", "J_meV": -6.5}, {"pair": "Cr1–Cr2", "distance_Å": 2.99, "neighbours": 2, "spins": "half opposed", "J_meV": -2.8}, {"pair": "Cr1–Cr2", "distance_Å": 5.15, "neighbours": 2, "spins": "half opposed", "J_meV": 0.05}]}, "ground_state": {"method": "r²SCAN+U", "program": "dft", "energy_above_hull_meV_per_atom": 0, "magnetic_order": "antiferromagnetic"}, "notes_on_the_results": {"notes": ["They are fitted to E = −Σ J e·e over pairs of unit vectors, so a positive J favours parallel spins. There are 16 couplings, out to 6.8 Å, which take in those of longer bonds. Of the couplings, 4 are too small to tell from none, and taken as none. The fit has no separate term for one bond within that reach. The fit misses the energies by 0.04 meV per spin, where those energies span 23 meV per spin.", "All of one atom's couplings add up to: Cr1 +8.64, Cr2 +17.2 meV. In such a sum each counts as positive where it favours this order. In the model, parallel spins lie 23 meV per spin above this order, with the structure held.", "Cooled in UppASD, the model ends in a spiral or canted state, 2.0 meV per spin below this order. That gain is 23.8% of the cooled state's energy. In that state the Cr1–Cr2 pairs at 2.97 Å that are parallel in this order have a mean cosine of −0.42, and the Cr1–Cr2 pairs at 2.99 Å that are parallel in this order have a mean cosine of −0.42.", "In a classical Monte Carlo (UppASD) the cooled state orders at 21 K, against 69 K in mean field. Since that state isn't the collinear order that was calculated, neither of its temperatures is given as a value. In one direction its order has next to no stiffness, since its layers or chains are hardly coupled or since couplings cancel, and a lone layer or chain of such spins never quite orders. So the Monte Carlo's figure is only an estimate: the temperature at which the order spreads across the finite sample that was simulated, or across one of its layers. Whether and where the real crystal orders would depend on its anisotropy and on quantum fluctuations, which are left out.", "The remaining notes are on the crystal's structure and ground state.", "In its magnetic order, a distortion shifts atoms by up to 0.05 Å, which is averaged out in the structure that is given."]}, "run_times": {"this_property": ["r²SCAN+U single point, 22 runs (spin-polarised): from 9 s (28 atoms, 24 k-points) to 37 s (56 atoms, 16 k-points) on 16 vCPUs (AMD EPYC), summing to 8.6 min.", "r²SCAN+U single point, 3 runs (28 atoms, 24 k-points, spin-polarised): 38 to 51 s each on 4 vCPUs (AMD EPYC), summing to 2.1 min.", "UppASD, classical Heisenberg Monte Carlo temperature scan with the model's ground state (8 spins and 62 couplings per cell, supercells of some thousands of spins): 69 s on 16 vCPUs (Intel Xeon).", "Together these used 2.8 vCPU-hours."]}}